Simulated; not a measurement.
{"formula": "Na2TlPuI6", "space_group": "R3", "property": "effective masses", "method": {"name": "r²SCAN+rVV10 without spin–orbit coupling or phonons, as the bare bands' conductivity masses, averaged over each edge's carriers at 300 K", "program": "The DFT code and BoltzTraP2 26.3.1"}, "notes": ["A carrier's mass is the harmonic mean over directions.", "The distance to the next band is the least at one k-point, among the states within 0.1 eV of the edge.", "The masses are averaged over magnetic domains.", "A density-of-states mass is that of one band with both spins which would hold as many carriers.", "The moments are held in their order, which a real crystal may have lost at 300 K. Another order, even of nearly the same energy, can halve or double a heavy mass.", "Values are capped at 50 mₑ. A heavier mass is only rough, and the interpolation's noise can make it far too light.", "In reality an actinide's 5f bands are much changed by spin–orbit coupling and by correlation, which are left out, so the figures for any edge that is made of them are only a rough guide.", "Coordinates of k are in the reciprocal axes of the conventional cell.", "The remaining notes are on the crystal's structure and ground state.", "A partly filled 5f shell has several states in r²SCAN, and a calculation can end in one that is up to 0.1 eV per atom above the lowest, with another gap and another ranking of the magnetic orders.", "r²SCAN puts the filled 5f levels of plutonium too high and the empty ones too low, so the real gap may be much wider than r²SCAN's, as it was by 1.5 to 2 eV in our tests of three dioxides.", "With spin–orbit coupling a gap in r²SCAN+rVV10 is usually too narrow, so it needn't be nearer the real one than the gap without.", "r²SCAN+rVV10 can choose the wrong magnetic order, or give one to a crystal that really has none."], "caution": "Some of these results are doubtful; see the notes after them.", "structure": {"cell": {"a": 7.993, "c": 22.172}, "sites": [["Na", "3a", 0, 0, 0], ["Na", "3a", 0, 0, 0.487], ["Tl", "3a", 0, 0, 0.1853], ["Pu", "3a", 0, 0, 0.6724], ["I", "9b", 0.0036, 0.3408, 0.4141], ["I", "9b", 0.011, 0.625, 0.2513]], "relaxed_in": "r²SCAN+rVV10", "starting_structure": "a calculated one from the Alexandria database"}, "values": {"electron_mass_mₑ": 28, "electron_masses_by_direction_mₑ": {"in the ab plane": 31, "along c": 24}, "electron_density_of_states_mass_mₑ": 12, "effective_density_of_conduction_states_at_300_K_per_cm3": 1.1e+21, "conduction_bottom_at": "zone-boundary point k = (0, 0.5, 1)", "distance_to_the_next_conduction_band_of_its_spin_eV": 0.0, "distance_to_the_conduction_bottom_of_the_other_spin_eV": 1.72, "hole_mass_mₑ": "over 50", "hole_masses_by_direction_mₑ": {"in the ab plane": "over 50", "along c": "over 50"}, "hole_density_of_states_mass_mₑ": 19, "effective_density_of_valence_states_at_300_K_per_cm3": 2.1e+21, "valence_top_at": "Γ", "distance_to_the_next_valence_band_of_its_spin_eV": 0.13, "distance_to_the_valence_top_of_the_other_spin_eV": 0.5}, "ground_state": {"method": "r²SCAN+rVV10", "program": "dft", "energy_above_hull_meV_per_atom": 28, "magnetic_order": "ferromagnetic", "kind_of_order_is_decided_in_this_method": false}, "notes_on_the_results": {"notes": ["The valence band comes within 0.02 eV of its top at the zone-boundary point k = (0, 0.5, 1) too.", "Holes, whose edge lies at Γ: 2000 mₑ in the ab plane and 1900 along c, with a harmonic mean of 2000. Their band comes within 0.02 eV of that edge at the zone-boundary point k = (0, 0.5, 1), where the gap counts as direct. Their density-of-states mass, that of one band with both spins which would hold as many carriers as all their valleys do, is 19.0 mₑ. At the edge's own wavevector, the next band of its spin lies 0.19 eV lower. Among the states within 0.1 eV of the edge, that vertical distance falls to about 0.13 eV. The other spin's edge lies about 0.50 eV lower.", "HSE06 puts the valence top near k = (0.33, 0, 0.33), so the holes' masses may differ from these.", "The gap of these bands, 1.04 eV, is well under HSE06's, 2.61, so their edges may be other states than the real ones, or have other shapes.", "The remaining notes are on the crystal's structure and ground state.", "The ground state's moments on plutonium are the spins alone, without the orbital moments that spin–orbit coupling brings. The real moments on plutonium, and their order, may be quite different, or they may vanish.", "The magnetic order is undecided, since the lowest states are too close to rank with confidence.", "A distortion to a lower symmetry shifts atoms by up to 0.03 Å, which is averaged out in the structure that is given."], "on_the_method": {"known_error": "We have no test on magnets or on bands as narrow as its electrons' and holes', whose masses depend strongly on the functional, and whose real carriers often hop as small polarons."}}, "run_times": {"this_property": ["r²SCAN+rVV10 single point with band energies, 5 runs (10 atoms, 120 k-points, spin-polarised): from 5.7 min (bands at 109 k-points) to 14 min (bands at 320 k-points) on 16 vCPUs, summing to 51 min.", "BoltzTraP2, band interpolation and Boltzmann transport (10 atoms, 7 bands, 154 irreducible k-points): 3 s on 4 vCPUs (AMD EPYC).", "Together these used 14 vCPU-hours."]}}